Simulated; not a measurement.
{"formula": "In6PuO12", "space_group": "R-3", "property": "electric field gradients and quadrupole couplings", "method": {"name": "r²SCAN+U (U = 1 eV on Pu)", "program": "dft", "known_error": "In our tests on 74 crystals, none a known magnet or with a U, 83 quadrupole couplings lay typically 10% from the measured ones, but small ones can be far off, and in four salts with nearly degenerate d orbitals Fe's Mössbauer splittings were mostly 1.6 to 3 times too large."}, "notes": ["The gradients are for atoms at rest. Vzz is the tensor's principal value of largest size. A coupling is the size of eQVzz/h, for the isotope's tabulated quadrupole moment Q (Stone, IAEA, INDC(NDS)-0833, 2021). A site's number counts its element's sites in the structure's order.", "Spin–orbit coupling is left out, which can move the gradients at and beside In and Pu. In our tests it moved some heavy elements' by next to nothing, and Bi's in Bi₂Se₃ by over half.", "The remaining notes are on the crystal's structure and ground state.", "r²SCAN+U can choose the wrong magnetic order, or give one to a crystal that really has none."], "caution": "Some of these results are doubtful; see the notes after them.", "values": {"sites": {"In": {"Vzz_1e21_V_per_m2": -11.2, "asymmetry": 0.71, "Vzz_axis": "towards a neighbouring O", "isotope": "115In", "quadrupole_coupling_size_MHz": 210, "highest_NQR_line_MHz": 33.5}, "Pu": {"Vzz_1e21_V_per_m2": null}, "O1": {"Vzz_1e21_V_per_m2": -5.05, "asymmetry": 0.71, "isotope": "17O", "quadrupole_coupling_size_MHz": 3.13, "highest_NQR_line_MHz": 0.867}, "O2": {"Vzz_1e21_V_per_m2": -2.62, "asymmetry": 0.95, "isotope": "17O", "quadrupole_coupling_size_MHz": 1.62, "highest_NQR_line_MHz": 0.433}}}, "structure": {"cell": {"a": 9.654, "c": 9.042}, "sites": [["In", "18f", 0.0285, 0.2459, 0.6404], ["Pu", "3a", 0, 0, 0], ["O", "18f", 0.0149, 0.1881, 0.878], ["O", "18f", 0.0182, 0.2156, 0.3927]], "relaxed_in": "r²SCAN+U (U = 1 eV on Pu)", "starting_structure": "a calculated one from the Alexandria database"}, "ground_state": {"method": "r²SCAN+U", "program": "dft", "energy_above_hull_meV_per_atom": 67, "magnetic_order": "ferromagnetic", "kind_of_order_is_decided_in_this_method": false}, "notes_on_the_results": {"notes": ["In 10²¹ V/m², Vzz comes out as +29.3 (asymmetry 0.64) at Pu. That isn't given as a value, since the f shell may be partly filled, and this calculation can't be relied on for which of its orbitals are filled.", "By Löwdin's projections, In's p orbital along the axis of Vzz holds 0.39 electrons, and the two across it 0.37 each on average. These counts move charge from anions to cations, so they compare only between sites with like neighbours, and to about 0.03 electron. In our tests an imbalance of under 0.2 electron followed the gradient poorly.", "The gradients are those of the magnetic state, whose order, uneven filling of the orbitals or slight distortion can give a site a gradient or an asymmetry that the structure's symmetry forbids. Where it makes a site's atoms differ, the largest is given. Vzz runs from −11.2 to −10.3 at In, from −5.05 to −3.88 at O1 and from −2.62 to −2.47 at O2. An NQR line leaves out the hyperfine field of that order, which would split it.", "Where the asymmetry is near 1, Vzz's sign and axis say little.", "The remaining notes are on the crystal's structure and ground state.", "The ground state's moments on plutonium are the spins alone, without the orbital moments that spin–orbit coupling brings. The real moments on plutonium, and their order, may be quite different, or they may vanish.", "The magnetic order is undecided, since the lowest states are too close to rank with confidence.", "The gap depends on the order: in r²SCAN+U and on the same k-points, another state, with opposed spins and no net moment, has a gap that is 0.09 eV wider.", "An order of the f orbitals shifts atoms by up to 0.02 Å, which is averaged out in the structure that is given.", "The electrons with a U may settle in several states, and this is the lowest that a search found in this cell."]}, "run_times": {"this_property": ["r²SCAN+U single point with electric field gradients (19 atoms, 168 k-points, spin-polarised): 2.0 min on 16 vCPUs (Intel Xeon).", "r²SCAN+U single point (19 atoms, 168 k-points, spin-polarised): 96 s on 16 vCPUs (Intel Xeon).", "Together these used 57 vCPU-minutes."]}}